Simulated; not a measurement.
{"formula": "CaAg2Zn2", "space_group": "I4/mmm", "property": "optical response and colour of a metal", "method": {"name": "r²SCAN", "program": "dft", "known_error": "In our tests on 21 metals, its reflectance near 633 nm missed the measured one by 4 percentage points in the median, but by 19 to 28 in copper, TiN and AuAl₂, and in an earlier test by 38 in VN."}, "notes": ["The spectrum is that of independent particles, without local fields or spin–orbit coupling. The free electrons' damping isn't calculated, but taken as 0.1 eV. The transitions between bands are smeared by 0.1 eV, and their lifetimes, which would smooth peaks and dips, are left out.", "A reflectance is a flat surface's at normal incidence, and the colour is that of its mirror reflection in daylight. They and ε are means over polarisations. The film is free-standing and has that mean ε, and the sunlight is AM1.5G. The sphere is far smaller than the wavelength, and a value for a range is a mean over photon energy.", "r²SCAN puts the filled d bands of Ag too high, so any transitions from them begin too low, in a true metal by some tenths of an eV.", "The lowest plasmon is taken as the first energy at which ε₁ rises through zero with an ε₂ under 2, or under 5 if that zero is sharp. The strongest peak of energy loss can lie far higher. Over 8 eV ε₁ often grazes zero, so the plasmon can be many eV wide, and another zero could have counted. Its energy hasn't been tested against measurement."], "values": {"unscreened_plasma_energy_of_free_electrons_eV": 6.58, "least_unscreened_plasma_energy_over_polarisations_eV": 6.46, "polarisation_of_plasmon_and_onset": "none, as they are those of the mean ε", "lowest_plasmon_eV": 8.59, "interband_onset_eV": null, "reflectance_percent": {"450 nm": 80, "550 nm": 83, "633 nm": 83, "650 nm": 83}, "permittivity_at_633_nm": {"ε1": -18, "ε2": 8.5}, "interband_ε2": {"0.5 eV": 93, "0.75 eV": 55, "1 eV": 37, "1.25 eV": 16, "1.5 eV": 14, "2 eV": 7.3, "3 eV": 2.4, "5 eV": 5.0}, "plasmonic_quality_−ε1/ε2_at_633_nm": 2.1, "colour_CIELAB": {"L*": 93, "a*": 0, "b*": 2, "C*": 2}, "sunlight_absorbed_by_an_opaque_piece_percent": 16, "daylight_through_a_10_nm_film_percent": 40, "width_of_hyperbolic_range_eV": 0.0, "absorption_of_a_small_sphere_in_water_um2_per_um3": {"400 to 700 nm": 23, "700 to 1350 nm": 2.0}, "mean_interband_ε2_from_800_to_2500_nm": 38}, "structure": {"cell": {"a": 4.249, "c": 11.087}, "sites": [["Ca", "2a", 0, 0, 0], ["Ag", "4d", 0, 0.5, 0.25], ["Zn", "4e", 0, 0, 0.3901]], "relaxed_in": "r²SCAN", "starting_structure": "a calculated one from the Alexandria database"}, "ground_state": {"method": "r²SCAN", "program": "dft", "energy_above_hull_meV_per_atom": 44, "magnetic_order": "none"}, "notes_on_the_results": {"notes": ["The free electrons' plasma energy is 6.58 eV (6.5 across c and 6.8 along c). The mean ε₁ first rises through zero at 4.11 eV, but with an ε₂ of 2.6 that is too damped to count as a plasmon. With such a loss a zero counts only if its width is under a fifth of its energy, and this one's width is 1.90 eV. The lowest zero that is sharp, or has little loss, is the plasmon at 8.59 eV. By axis, the lowest plasmons are: none under 8 eV (a zero at 4.18 eV is too damped) across c and 3.92 eV along c.", "Up to 8 eV, the mean ε₂ of the transitions between bands has a local peak of 5.2 at 5.1 eV. It is already over 1 at 0.3 eV, the lowest energy that is looked at, so no onset is given. A clear window, in which it stays under 1 just above the plasmon, is looked for only where the plasmon lies under 5 eV.", "At 633 nm, depending on the polarisation, it reflects 80% across c and 90% along c, a contrast of 10 points.", "Between 0.5 and 5 eV, a small sphere of it in water absorbs with its most prominent peak at 3.27 eV, where its cross-section for each volume is 191 μm² per μm³ and ε is −3.4 + 1.0i for the polarisation that absorbs most. The sphere's plasmon needs ε₁ near −3.5 and a small ε₂.", "From 4.77 eV to 5.18 eV, ε₁ is negative for one polarisation and positive for another, and that is the widest of several such stretches. But to count as hyperbolic it has to be larger in size than ε₂ in both, and no such range is 0.05 eV wide. Within that stretch it comes nearest at 5.06 eV, where ε is −0.74 + 5.1i across c and 0.72 + 5.2i along c."]}, "run_times": {"this_property": ["r²SCAN single point with independent-particle optics (5 atoms, 576 k-points, 74 bands, k·p interpolation between the k-points): 47 s on 4 vCPUs (AMD EPYC)."]}}